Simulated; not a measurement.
{"formula": "Cu2MgSiTe4", "space_group": "I-42m", "property": "band gap under pressure", "method": {"name": "r²SCAN+rVV10, from cells of slightly less and more volume with the shape and atoms relaxed, at 0 K", "program": "dft", "known_error": "In our tests of r²SCAN on nine mostly stiff crystals without moments, the gap's dE/d ln V was on average 1.0 eV from the measured one and its dE/dP 7 meV per GPa, though a soft crystal's error per GPa can be many times that."}, "notes": ["The slopes leave out spin–orbit coupling, which can change them.", "The remaining notes are on the crystal's structure and ground state.", "r²SCAN+rVV10 puts Cu's and Ag's filled d levels too high, so such a compound's gap is typically 0.6 to 1.1 eV too narrow, and can close.", "With spin–orbit coupling a gap in r²SCAN+rVV10 is usually too narrow, so it needn't be nearer the real one than the gap without."], "structure": {"cell": {"a": 6.11, "c": 11.741}, "sites": [["Cu", "4d", 0, 0.5, 0.25], ["Mg", "2a", 0, 0, 0], ["Si", "2b", 0, 0, 0.5], ["Te", "8i", 0.232, 0.232, 0.3667]], "relaxed_in": "r²SCAN+rVV10", "starting_structure": "a calculated one, made by putting other elements into a structure from the Materials Project or the Crystallography Open Database and relaxing it with the learned potential PET-OMat"}, "values": {"gap_slope_with_pressure_meV_per_GPa": 34.9, "gap_slope_with_log_volume_eV": -1.92, "least_direct_gap_slope_with_log_volume_eV": -3.87, "hydrostatic_bulk_modulus_GPa": 55.0}, "ground_state": {"method": "r²SCAN+rVV10", "program": "dft", "energy_above_hull_meV_per_atom": 25, "band_gap_eV": 1.02, "band_gap_with_spin_orbit_eV": 0.87, "magnetic_order": "none"}, "notes_on_the_results": {"notes": ["With 2% less and more volume (steps of 0.02 in ln V), and the shape and atoms relaxed, the pressure changes by +1.15 and −1.05 GPa, which is a bulk modulus of 55.0 GPa. Each 1% of volume changes a by 0.31% and c by 0.37%.", "The r²SCAN+rVV10 gap changes by +39 meV when squeezed and by −37 meV when stretched, so dE/d ln V is −1.92 eV and dE/dP is 34.9 meV per GPa.", "The least direct gap changes by +77 meV when squeezed and by −78 meV when stretched, so its dE/d ln V is −3.87 eV and its dE/dP is 70.3 meV per GPa."]}, "run_times": {"this_property": ["r²SCAN+rVV10 relaxation in a fixed cell, 5 runs (8 atoms, 200 k-points): from 6 s (1 step) to 10 s (3 steps) on 16 vCPUs (AMD EPYC), summing to 41 s.", "r²SCAN+rVV10 single point with band energies, 3 runs (8 atoms, 75 k-points): from 17 s (bands at 37 k-points) to 17 s (bands at 31 k-points) on 4 vCPUs (AMD EPYC), summing to 51 s.", "Together these used 14 vCPU-minutes."]}}